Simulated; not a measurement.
{"film": "amorphous In–Ga oxide (In:Ga = 3:1)", "defect": "one added H", "method": "Plane-wave PAW DFT in VASP 6.6.1, with the potentials In_d, Ga_d_GW, Zn, O and H, at 450 eV, in a periodic amorphous cell of about 72 metal atoms, made self-consistent at the one k-point (¼, ¼, ¼). Each run begins with a rough one in PBEsol, which in a charged cell gives a BRMIX warning, as it starts from neutral atoms. Every run is a single point at a structure that r²SCAN relaxed in our DFT code, in a cell that a learned potential had quenched. A defect's structure is a minimum from a search about one site. It needn't be the lowest there, nor its charge the stable one. The cell has one defect for about 100 O, and a uniform background cancels any charge. Its O are matched to the perfect film's by the least movement, which also names any vacant site, and a distance from the defect is from the nearest of that site and its H. r²SCAN and LAK are meta-GGAs, and HSE06 is a screened hybrid. A shift is a core electron's binding energy, as XPS sees it, less its element's mean in the perfect cell. An initial-state shift has no hole, and is that of the depth of r²SCAN's 1s level, for the metals too. A shift with the hole comes from the cost in total energy of taking an electron from one atom's O 1s, In 3d, Ga 2p or Zn 2p shell and out of the cell, while the valence electrons relax, without spin, and the atoms and the other core electrons are held. That cost less the 1s level's depth is set against its mean over eight O, or two atoms of that metal, drawn at random from the perfect cell, and the difference is added to the initial-state shift. A defect's cell is aligned with the perfect one on the levels of the half of the atoms that lie furthest from the defect. The atoms described are any hydroxyl's O, the nearest metal to any H on metal and, where electrons are trapped, the nearby metal or pair of metals whose spheres gain most s electrons in r²SCAN. Beside an H, those must also match the metals that hold the electrons in our DFT code. If that leaves no O or no metal, the most changed one is added, which is that within 4 Å whose 1s level the defect moves most, up or down. In, Ga and Zn count as bonded to O within 2.65, 2.35 and 2.5 Å, and to H within 2.45, 2.2 and 2.25, and H to O within 1.3.", "film's_making": "The film is modelled by 8 cubic, periodic and stoichiometric cells of 180 atoms, with no surface and no hydrogen of their own. A learned potential cooled each from a melt, at 10 K/ps from 1,900 to 700 K, at no pressure. r²SCAN relaxed the cells to zero pressure, though a cube keeps a shear stress of about 1 GPa, and aged them: it put a vacancy (neutral, and +2) or a proton at each O, or a hydride beside each metal atom, relaxed, undid that and relaxed again, and kept any form that was over 0.04 eV lower with no O–O or metal–metal bond. A wider search can still find lower ones. A sputtered or ALD film isn't made so, and its structure may differ.", "known_errors": "An initial-state shift can have the wrong sign beside a defect: in our first 450 or so defects, r²SCAN's hole added 0.4 to 1.0 eV at a hydroxyl, and took 0.3 to 1.0 eV from a metal with trapped electrons, 0.2 ± 0.1 from a hydride's metal and 0.1 ± 0.2 from an O beside a vacancy. Beside a charged defect that was alone, with no free carriers, the shifts would be roughly 0.2 eV higher for each positive charge and lower for each negative one, which can be 100% of them, and that isn't added. The few drawn atoms leave the zero of the shifts with a hole unsure by about 0.04 eV, or 8% of a shift of 0.5 eV. In five defects' cells, a cutoff of 600 eV or four k-points moved r²SCAN's shifts by at most 0.01 eV, or 2% of their mean size. Between gases, such shifts were within about 5% of those of PySCF with all electrons, though each metal had only two or three gases. No larger cell was tried, and no second code has repeated a film.", "lab_check": "Against hydroxyls' measured O 1s shifts in eight crystalline hydroxides and oxyhydroxides, r²SCAN's were 14% (0.16 eV) off on average, mostly too small, which passes our bar of 25%. LAK's and HSE06's were 12% off. In amorphous InGaZnO₄, ZnGa₂O₄ and ZnAl₂O₄, seven separations of O 1s from a metal's line, less the same in that metal's own oxide, were 92% (0.23 eV) off in r²SCAN, which misses that bar, though the sources themselves scatter by 0.1 to 0.3 eV. The shifts of metal–metal bonds in GaSe and InSe had the right sign and were 33% too small, but are too few for a test. No shift at a vacancy or a hydride was checked.", "series": "XPS shifts: added H atoms in amorphous In–Ga oxide (In:Ga = 3:1)", "cell": {"name": "cell 1, site 148", "atoms_with_no_defect": "In54 Ga18 O108", "side_Å": 13.27, "film's_density_g/cm³": 6.51}, "charge": "+1", "hydrogen_is": "a hydroxyl", "atoms_within_4_Å_of_the_defect_or_described_below,_by_their_numbers_in_this_cell,_xyz_in_Å": "H 180: 0.00 0.00 0.00; O 142: 0.64 -0.74 -0.10; O 141: -1.18 1.40 -0.43; Ga 58: 2.39 -0.01 0.12; O 91: 1.61 1.56 -0.85; In 33: -0.04 1.26 -2.17; Ga 63: -0.13 -2.52 0.13; In 0: -2.52 0.17 0.50; O 111: -1.94 -1.69 -0.35; O 148: 0.18 -2.46 2.02; O 163: 2.55 1.26 1.51; O 150: -2.06 -0.18 2.49; O 135: -0.53 -0.47 -3.15; In 40: 1.36 2.91 0.82; O 93: -0.43 2.82 2.11; O 74: 1.27 -3.30 -0.82; O 126: 3.12 -1.40 1.31; O 168: 3.38 -0.94 -1.24; In 37: -0.50 -1.14 3.58; In 4: -2.16 -1.64 -2.66; In 48: -1.82 3.34 0.53; Ga 60: 2.04 -2.33 2.53", "atoms": [{"line": "O 1s of atom 142", "is": "a hydroxyl's O", "neighbours_(and_how_many_O_each_metal_has)": "Ga at 1.91 Å (5 O), Ga at 1.95 Å (5 O); H at 0.978 Å", "from_the_defect_Å": 0.98, "in_the_perfect_film": "Ga at 1.87 Å (5 O), Ga at 1.88 Å (5 O), In at 2.35 Å (6 O)", "moved_from_there_Å": 0.49, "initial-state_shift_in_r²SCAN_eV": 0.61, "of_which_the_change_from_the_perfect_film_eV": 1.26, "shift_with_the_hole_eV": {"r²SCAN": 1.54, "LAK": 1.68, "HSE06": 1.51}}, {"line": "Ga 2p of atom 63", "is": "the most changed metal within 4 Å", "neighbours": "O at 1.87, 1.91, 1.95, 1.95 and 2.04 Å; nearest metal In at 2.99 Å", "from_the_defect_Å": 2.52, "in_the_perfect_film": "O at 1.88, 1.90, 1.93, 1.95 and 2.12 Å; nearest metal In at 3.05 Å", "moved_from_there_Å": 0.2, "initial-state_shift_in_r²SCAN_eV": -0.03, "of_which_the_change_from_the_perfect_film_eV": 0.29, "shift_with_the_hole_eV": {"r²SCAN": -0.01, "LAK": 0.0, "HSE06": 0.01}}], "other_atoms_within_4_Å": {"columns": "the atom (and its neighbours), its distance from the defect in Å, its initial-state shift in r²SCAN, and the change in that from the perfect film, in eV", "rows": ["O 141 (In3) 1.88 -0.37 0.27", "Ga 58 (5 O) 2.39 -0.02 0.19", "O 91 (In3Ga) 2.40 0.05 0.11", "In 33 (5 O, was 6 O) 2.51 -0.25 0.16", "In 0 (5 O) 2.58 -0.06 0.13", "O 111 (In3Ga) 2.60 0.42 0.17", "O 148 (InGa2) 3.18 -0.12 0.06", "O 163 (In2Ga) 3.22 -0.19 0.12", "O 150 (In4) 3.23 -0.09 0.00", "O 135 (In3, was In4) 3.23 -0.17 -0.10", "In 40 (6 O) 3.32 -0.38 0.06", "O 93 (In4) 3.55 -0.61 0.05", "O 74 (In2Ga) 3.64 -0.14 0.16", "O 126 (Ga3) 3.66 0.07 0.03", "O 168 (In2Ga2) 3.73 0.12 0.10", "In 37 (5 O) 3.79 -0.27 -0.01", "In 4 (6 O) 3.80 0.07 0.01", "In 48 (6 O) 3.84 -0.49 0.06", "Ga 60 (5 O) 4.00 -0.05 0.03"]}, "initial-state_shifts_in_r²SCAN_of_the_cell's_107_O_other_than_a_hydroxyl's": {"mean_change_from_the_perfect_film_of_the_11_within_4_Å_eV": 0.09, "greatest_eV": {"here": 1.18, "at_the_same_sites_in_the_perfect_film": 1.23}, "number_over_+0.8_eV": {"here": 4, "at_the_same_sites_in_the_perfect_film": 3}}, "rough_addition_to_the_shifts_beside_the_defect_if_it_were_alone,_with_no_background_or_free_carriers,_as_a_point_charge_in_the_film's_calculated_static_permittivity_eV": 0.17, "mean_seconds_for_one_hole_on_16_vCPUs,_with_the_last_two_starting_from_r²SCAN's_orbitals": {"the start in PBEsol": 218, "r²SCAN": 348, "LAK": 558, "HSE06": 2280}, "run_times": ["r²SCAN ground state, with core levels and field gradients, in VASP, 2 runs (180 to 181 atoms): 640 to 849 s each on 16 vCPUs (Intel Xeon).", "single points with a core hole in r²SCAN, then LAK, then HSE06, in VASP, 2 runs (181 atoms): 3,162 to 3,647 s each on 16 vCPUs (Intel Xeon).", "LAK ground state, with core levels and field gradients, in VASP (181 atoms): 784 s on 16 vCPUs (AMD EPYC).", "HSE06 ground state, with core levels and field gradients, in VASP (181 atoms): 2,551 s on 16 vCPUs (Intel Xeon)."]}